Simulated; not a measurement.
{"formula": "Na2CdSe2", "space_group": "P3m1", "property": "relaxed structure and formation energy", "method": {"name": "r²SCAN+rVV10", "program": "dft"}, "notes": ["A learned potential took the relaxation's first steps, and DFT finished it. No distortion of lower symmetry was looked for, except any that an order of spins or orbitals brings, so the crystal may be unstable against one.", "The hull is built from a list of measured and predicted phases of these elements, in the same method. Most of those were relaxed by a learned potential and then loosely by DFT, which in a few left the potential's cell as it was.", "A label such as Na1 counts that element's sites, in the structure's order.", "The formation energy is relative to bcc Na, hcp Cd and trigonal Se."], "caution": "Some of these results are doubtful; see the notes after them.", "structure": {"cell": {"a": 4.51, "c": 6.975}, "sites": [["Na", "1a", 0, 0, 0], ["Na", "1b", "1/3", "2/3", 0.3183], ["Cd", "1c", "2/3", "1/3", 0.72], ["Se", "1a", 0, 0, 0.5828], ["Se", "1c", "2/3", "1/3", 0.102]], "relaxed_in": "r²SCAN+rVV10", "before_relaxation": {"source": "a calculated one, made by putting other elements into a structure from the Materials Project or the Crystallography Open Database and relaxing it with the learned potential PET-OMat", "space_group": "P3m1", "cell": {"a": 4.582, "c": 7.159}, "sites": [["Na", "1a", 0, 0, 0], ["Na", "1b", "1/3", "2/3", 0.3163], ["Cd", "1c", "2/3", "1/3", 0.724], ["Se", "1a", 0, 0, 0.5877], ["Se", "1c", "2/3", "1/3", 0.1021]]}}, "values": {"formation_energy_eV_per_atom": -1.041, "energy_above_hull_meV_per_atom": 32, "cohesive_energy_eV_per_atom": 2.84, "band_gap_eV": 1.06, "gap_is_direct": true, "least_direct_gap_eV": 1.06, "density_g_per_cm3": 4.28, "volume_Å3_per_atom": 24.57, "magnetic_order": "none", "dimensions_of_bonding": 3, "is_polar": true, "nearest_neighbours_Å": {"Cd–Se": 2.66, "Na–Se": 2.7}, "neighbours": {"Na1": "4 Se (3 at 2.70 and 1 at 2.91 Å) and 3 Cd at 3.26 Å [NaSe₄ tetrahedron, angles 105 to 113°]", "Na2": "6 Se (3 at 3.01 and 3 at 3.19 Å) [NaSe₆ octahedron, angles 86 to 97°]", "Cd": "4 Se (1 at 2.66 and 3 at 2.77 Å) and 3 Na at 3.26 Å [CdSe₄ tetrahedron]", "Se1": "3 Cd at 2.77 Å and 4 Na (1 at 2.91 and 3 at 3.19 Å)", "Se2": "1 Cd at 2.66 Å and 6 Na (3 at 2.70 and 3 at 3.01 Å)"}, "shortest_distances_of_other_pairs_Å": {"Na–Na": 3.42}, "lowest_mixture_of_other_formulas": [{"formula": "Na4Cd3Se5", "space_group": "Pnma", "share_of_atoms": 0.8, "formation_energy_eV_per_atom": -1.028, "structure_is_from": "the Materials Project"}, {"formula": "Na2Se", "space_group": "Fm-3m", "share_of_atoms": 0.2, "formation_energy_eV_per_atom": -1.253, "structure_is_from": "the Materials Project"}], "energy_above_that_mixture_meV_per_atom": 32}, "notes_on_the_results": {"notes": ["Through its 4 Se, Na1 shares edges with 3 Na and 3 Cd, and corners with 12 Na (Na–Se–Na 113 to 165°). Through its 6 Se, Na2 shares edges with 9 Na and 3 Cd, and corners with 6 Na (Na–Se–Na 125 to 165°) and 6 Cd. Through its 4 Se, Cd shares edges with 6 Na, and corners with 6 Na and 6 Cd (Cd–Se–Cd 109°).", "Another structure of this formula, one built by analogy with a form of Na₂ZnSe₂, in space group Ibam, lies 6 meV per atom above the crystal.", "No moments survive from a start with parallel spins.", "The band gap is direct, at Γ.", "At its size, the gap in r²SCAN+rVV10 is typically 20 to 40% too narrow, by our tests, and can be under half the real one."], "on_the_method": {"known_error": "On compounds with a large volume per atom in our tests, it missed measured formation enthalpies by 0.06 eV per atom and volumes by 1.7% on average. Its competing phases and elements may have used any of our builds. Put on one zero, their energies agreed within 0.13 meV per atom in nine of ten, but about one magnetic run in fifty ended in another state."}}, "run_times": {"relaxation_and_ground_state": ["r²SCAN+rVV10 single point, 2 runs (5 atoms): 7 s (100 k-points, spin-polarised) and 11 s (384 k-points) on 4 vCPUs.", "r²SCAN+rVV10 relaxation (5 atoms, 100 k-points, 6 steps): 16 s on 4 vCPUs (Intel Xeon).", "r²SCAN+rVV10 single point with band energies, 2 runs (5 atoms, 100 k-points): 5 s (bands at 3 k-points) and 13 s (bands at 68 k-points) on 4 vCPUs.", "Together these used 3.5 vCPU-minutes."]}}